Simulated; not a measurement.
{"formula": "HgCd2In2Br6", "space_group": "P2/m", "property": "optical response and colour of a metal", "method": {"name": "r²SCAN+rVV10", "program": "dft", "known_error": "In our tests on 21 metals, its reflectance near 633 nm missed the measured one by 4 percentage points in the median, but by 19 to 28 in copper, TiN and AuAl₂, and in an earlier test by 38 in VN."}, "notes": ["The spectrum is that of independent particles, without local fields or spin–orbit coupling. The free electrons' damping isn't calculated, but taken as 0.1 eV. The transitions between bands are smeared by 0.1 eV, and their lifetimes, which would smooth peaks and dips, are left out.", "A reflectance is a flat surface's at normal incidence, and the colour is that of its mirror reflection in daylight. They and ε are means over polarisations. The film is free-standing and has that mean ε, and the sunlight is AM1.5G. The sphere is far smaller than the wavelength, and a value for a range is a mean over photon energy. The dip is the lowest clear local minimum from 390 to 750 nm, and its place is only rough.", "The lowest plasmon is taken as the first energy at which ε₁ rises through zero with an ε₂ under 2, or under 5 if that zero is sharp. The strongest peak of energy loss can lie far higher."], "caution": "Some of these results are doubtful; see the notes after them.", "structure": {"cell": {"a": 7.37, "b": 5.699, "c": 8.026, "beta": 108.88}, "sites": [["Hg", "1a", 0, 0, 0], ["Cd", "2n", 0.4957, 0.5, 0.7621], ["In", "2m", 0.0974, 0, 0.3657], ["Br", "2m", 0.4682, 0, 0.7252], ["Br", "2n", 0.2259, 0.5, 0.9251], ["Br", "2n", 0.2341, 0.5, 0.4229]], "relaxed_in": "r²SCAN+rVV10", "starting_structure": "a calculated one from the Alexandria database"}, "values": {"unscreened_plasma_energy_of_free_electrons_eV": 1.64, "least_unscreened_plasma_energy_over_polarisations_eV": 0.5, "polarisation_of_plasmon_and_onset": "in the direction in which the crystal conducts best", "lowest_plasmon_eV": 2.09, "interband_onset_eV": null, "width_of_clear_window_above_plasmon_eV": 0.39, "reflectance_percent": {"450 nm": 19, "550 nm": 13, "633 nm": 28, "650 nm": 31}, "permittivity_at_633_nm": {"ε1": 3.8, "ε2": 0.62}, "dip_in_reflectance": {"wavelength_nm": 550, "reflectance_percent": 13}, "interband_ε2": {"0.5 eV": 19, "0.75 eV": 12, "1 eV": 3.9, "1.25 eV": 1.5, "1.5 eV": 0.85, "2 eV": 0.58, "3 eV": 1.7, "5 eV": 6.1}, "colour_CIELAB": {"L*": 48, "a*": 16, "b*": -4, "C*": 17}, "sunlight_absorbed_by_an_opaque_piece_percent": 70, "daylight_through_a_10_nm_film_percent": 89, "width_of_hyperbolic_range_eV": 1.13, "absorption_of_a_small_sphere_in_water_um2_per_um3": {"400 to 700 nm": 7.5, "700 to 1350 nm": 12}, "mean_interband_ε2_from_800_to_2500_nm": 6.6}, "ground_state": {"method": "r²SCAN+rVV10", "program": "dft", "energy_above_hull_meV_per_atom": 51, "magnetic_order": "none"}, "notes_on_the_results": {"notes": ["The free electrons' plasma energy is 1.64 eV (2.7 along c, 0.5 perpendicular to the bc plane and 0.5 along b). The plasmon is given for light polarised in the direction in which the crystal conducts best. With the transitions between bands, the lowest plasmon lies at 2.09 eV, where that polarisation's ε₁ rises through zero and ε₂, with the free electrons' part, is 0.75.", "Up to 8 eV, the mean ε₂ of the transitions between bands has a local peak of 6.6 at 5.2 eV. For light polarised in the direction in which the crystal conducts best, the ε₂ of the transitions between bands is already over 1 at 0.3 eV, the lowest energy that is looked at, so no onset is given. But it falls under 1 higher up. Counting only energies below 5 eV, it stays there longest from 1.76 eV, and that stretch ends at 2.48 eV. It stays under 1 from the plasmon up to 2.48 eV, which is a clear window of 0.39 eV.", "At 633 nm, by axis, ε is −0.96 + 0.86i along c, 6.2 + 0.43i perpendicular to the bc plane and 6.2 + 0.56i along b. Depending on the polarisation, the reflectance runs from 18 to 47%, a contrast of 29 points.", "Between 0.5 and 5 eV, a small sphere of it in water absorbs with its most prominent peak at 1.70 eV, where its cross-section for each volume is 49 μm² per μm³ and ε is −3.4 + 1.2i for the polarisation that absorbs most. The sphere's plasmon needs ε₁ near −3.5 and a small ε₂.", "From 0.84 eV to 1.97 eV the crystal is hyperbolic: ε₁ is negative for one polarisation and positive for another, and in both larger in size than ε₂. The loss matters least at 1.52 eV, where ε is −6.0 + 1.9i along c and 5.7 + 0.35i perpendicular to the bc plane. Its lower end is set by the negative ε₁, and just beyond it ε is −29 + 29i along c. Its upper end is set by the negative ε₁, and just beyond it ε is −0.79 + 0.84i along c.", "Its free electrons move almost only along one direction. Such a metal often opens a gap by a Peierls distortion, which needs a larger cell or less symmetry than the relaxation allows.", "The remaining notes are on the crystal's structure and ground state.", "The crystal's relaxation began in space group P-1 with 11 atoms in the primitive cell, and ended within 0.03 Å of the higher symmetry of space group P2/m."]}, "run_times": {"this_property": ["r²SCAN+rVV10 single point with independent-particle optics (11 atoms, 192 k-points, 152 bands, k·p interpolation between the k-points): 81 s on 16 vCPUs (Intel Xeon)."]}}